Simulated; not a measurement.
{"formula": "C9H9ClCuN5", "space_group": "P-1", "property": "surface energy and band edges", "of": {"face": "(0 1 1)", "termination": "H, with H at 0.80 Å and CH at 0.92 Å beneath it as cut"}, "method": {"name": "r²SCAN+rVV10 on a slab, with HSE06 for the band edges that are marked so", "program": "dft", "known_error": "In our tests on ten faces, ionisation energies were on average 0.4 eV off in HSE06 and 0.8 in r²SCAN, and up to 1.1 and 1.7 too low (MgO), and seven faces' affinities 0.3 and 0.4 eV off on average, and up to 0.9 and 1.2; the surface energy is untested."}, "notes": ["Layers, chains or molecules can stay where the learned potential left them, with forces under the limit, so the outer atoms' moves are unsure.", "The cut breaks only long contacts, 2.4 Cu–Cl (3.09 Å) per nm², for the two new faces together.", "The slab is bare and stoichiometric. A learned potential (PET-OMat) chose its cut and starting positions, from which r²SCAN+rVV10 relaxed it, with its middle held. A reconstruction may have been missed.", "The remaining notes are on the crystal's structure and ground state.", "r²SCAN binds monovalent Cu in halides too weakly against divalent Cu and the metal, by 0.3 to 0.5 eV for each Cu atom in our tests against measurement. So it makes the real CuCl, CuBr and CuI unstable, and halides with less Cu too stable.", "r²SCAN+rVV10 puts Cu's and Ag's filled d levels too high, so such a compound's gap is typically 0.6 to 1.1 eV too narrow, and can close."], "values": {"surface_energy_J_per_m2": 0.13, "ionisation_energy_eV": 5.7, "electron_affinity_eV": 3.1, "ionisation_energy_hse06_eV": 6.5, "electron_affinity_hse06_eV": 2.71, "gap_at_face_eV": 2.59, "tensile_surface_stress_averaged_over_directions_N_per_m": 0.1, "outer_atoms_move_out_from_slab_middle_A": {"H": 0.1}}, "structure": {"cell": {"a": 7.215, "b": 7.451, "c": 9.702, "alpha": 82.77, "beta": 77.56, "gamma": 85.23}, "sites": [["Cu", "2i", 0.1623, 0.3305, 0.3871], ["C", "2i", 0.0796, 0.1458, 0.6637], ["C", "2i", 0.1729, 0.8103, 0.9277], ["C", "2i", 0.1957, 0.1094, 0.5211], ["C", "2i", 0.1983, 0.5871, 0.1337], ["C", "2i", 0.2828, 0.7157, 0.0267], ["C", "2i", 0.3689, 0.184, 0.4628], ["C", "2i", 0.4379, 0.3307, 0.8752], ["C", "2i", 0.4665, 0.547, 0.2301], ["C", "2i", 0.47, 0.7555, 0.0213], ["N", "2i", 0.0135, 0.212, 0.064], ["N", "2i", 0.0663, 0.0949, 0.1627], ["N", "2i", 0.0864, 0.9933, 0.7736], ["N", "2i", 0.239, 0.9398, 0.8252], ["N", "2i", 0.2875, 0.5055, 0.2341], ["H", "2i", 0.0708, 0.8287, 0.3383], ["H", "2i", 0.0551, 0.5481, 0.1401], ["H", "2i", 0.1289, 0.2634, 0.6989], ["H", "2i", 0.1598, -0.0083, 0.479], ["H", "2i", 0.2918, 0.3047, 0.8781], ["H", "2i", 0.4291, 0.2726, 0.5204], ["H", "2i", 0.4666, 0.1264, 0.3758], ["H", "2i", 0.4583, 0.1483, 0.0625], ["H", "2i", 0.4648, 0.5222, 0.6877], ["Cl", "2i", 0.1501, 0.614, 0.596]], "relaxed_in": "r²SCAN+rVV10", "starting_structure": "a measured one from the Crystallography Open Database", "slab": {"atoms": 150, "thickness_A": 18.4, "surface_cell": {"a": 7.21, "b": 11.47, "gamma": 97.4}}}, "ground_state": {"method": "r²SCAN+rVV10", "program": "dft", "energy_above_hull_meV_per_atom": 281, "magnetic_order": "none"}, "notes_on_the_results": {"notes": ["Another cut of this face gives 0.13 J/m².", "The remaining notes are on the crystal's structure and ground state.", "Its volume ends 6% smaller than in the measured structure from which it began. The calculation leaves out thermal and zero-point expansion."]}, "run_times": {"this_property": ["The learned potential PET-OMat, first guess at the structure, which DFT may not use (50 atoms): 27 s on 4 vCPUs (AMD EPYC).", "The learned potential PET-OMat, screening and relaxations of candidate slabs, 5 runs: from 10 s (at most 128 atoms) to 22 min (at most 200 atoms, 8 faces) on 16 vCPUs, summing to 38 min.", "r²SCAN+rVV10 relaxation in a fixed cell, 9 runs (cell with vacuum): from 69 s (100 atoms, 6 k-points, 11 steps) to 3.8 min (150 atoms, 6 k-points, 12 steps) on 16 vCPUs (Intel Xeon), summing to 19 min.", "r²SCAN+rVV10 single point, 16 runs: from 13 s (50 atoms, 24 k-points) to 58 s (150 atoms, 9 k-points, cell with vacuum) on 16 vCPUs, summing to 9.1 min.", "r²SCAN+rVV10 single point with band energies, 6 runs: from 12 s (50 atoms, 24 k-points, bands at 1 k-point) to 3.0 min (200 atoms, 6 k-points, bands at 14 k-points, cell with vacuum) on 16 vCPUs (Intel Xeon), summing to 8.7 min.", "HSE06 single point (50 atoms, 24 k-points): 39 s on 32 vCPUs (Intel Xeon).", "HSE06 single point, 4 runs (4 k-points, cell with vacuum): from 63 s (100 atoms) to 8.2 min (150 atoms) on 16 vCPUs, summing to 13 min.", "Together these used 24 vCPU-hours.", "These runs were for 5 cuts of its faces together."]}}